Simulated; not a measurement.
{"formula": "K3UBr6", "space_group": "P2_1/c", "property": "effective masses", "method": {"name": "r²SCAN+U without spin–orbit coupling or phonons, as the bare bands' conductivity masses, averaged over each edge's carriers at 300 K", "program": "The DFT code and BoltzTraP2 26.3.1"}, "notes": ["A carrier's mass is the harmonic mean over directions.", "The distance to the next band is the least at one k-point, among the states within 0.1 eV of the edge.", "A density-of-states mass is that of one band with both spins which would hold as many carriers.", "The moments are held in their order, which a real crystal may have lost at 300 K. Another order, even of nearly the same energy, can halve or double a heavy mass.", "Values are capped at 50 mₑ. A heavier mass is only rough, and the interpolation's noise can make it far too light.", "These masses can depend strongly on the U, and with the same U two codes differed by a quarter in one of our tests. Real carriers in such a crystal may hop as small polarons, which are left out.", "In reality an actinide's 5f bands are much changed by spin–orbit coupling and by correlation, which are left out, so the figures for any edge that is made of them are only a rough guide.", "Coordinates of k are in the reciprocal axes of the conventional cell.", "The remaining notes are on the crystal's structure and ground state.", "The ground state's moments on uranium are the spins alone, without the orbital moments that spin–orbit coupling brings. The real moments on uranium, and their order, may be quite different, or they may vanish.", "In our tests on UO₂, CeO₂ and CeF₃, the gap in r²SCAN+U was about 1 to 3 eV too narrow (against the measured gaps in Chen and Kaltsoyannis, J. Phys. Chem. C 126, 11426, 2022; Lukens et al., Chemical Science, 2023; and Itoh et al., Journal of Luminescence, 2009).", "With spin–orbit coupling a gap in r²SCAN+U is usually too narrow, so it needn't be nearer the real one than the gap without.", "r²SCAN+U can choose the wrong magnetic order, or give one to a crystal that really has none."], "caution": "Some of these results are doubtful; see the notes after them.", "structure": {"cell": {"a": 7.808, "b": 8.488, "c": 13.52, "beta": 122.99}, "sites": [["K", "2a", 0, 0, 0], ["K", "4e", 0.2063, 0.0858, 0.7409], ["U", "2d", 0.5, 0, 0.5], ["Br", "4e", 0.1356, 0.1772, 0.44], ["Br", "4e", 0.2538, 0.7109, 0.4198], ["Br", "4e", 0.4053, 0.062, 0.2623]], "relaxed_in": "r²SCAN+U (U = 1 eV on uranium)", "starting_structure": "a calculated one from the Alexandria database"}, "values": {"electron_mass_mₑ": "over 50", "electron_masses_by_direction_mₑ": {"along b": "over 50", "at 4° from c": "over 50", "at 4° from the normal to the bc plane": "over 50"}, "electron_density_of_states_mass_mₑ": 15, "effective_density_of_conduction_states_at_300_K_per_cm3": 1.4e+21, "conduction_bottom_at": "zone-boundary point k = (0.5, 0, 0)", "distance_to_the_next_conduction_band_of_its_spin_eV": 0.0, "distance_to_the_conduction_bottom_of_the_other_spin_eV": 0.11, "hole_mass_mₑ": "over 50", "hole_masses_by_direction_mₑ": {"at 20° from the normal to the bc plane": "over 50", "along b": "over 50", "at 20° from c": "over 50"}, "hole_density_of_states_mass_mₑ": 28, "effective_density_of_valence_states_at_300_K_per_cm3": 3.6e+21, "valence_top_at": "zone-boundary point k = (0.5, 0, 0)", "distance_to_the_next_valence_band_of_its_spin_eV": 0.0, "distance_to_the_valence_top_of_the_other_spin_eV": 2.55}, "ground_state": {"method": "r²SCAN+U", "program": "dft", "energy_above_hull_meV_per_atom": 21, "magnetic_order": "ferromagnetic", "kind_of_order_is_decided_in_this_method": false}, "notes_on_the_results": {"notes": ["Electrons, whose edge lies at the zone-boundary point k = (0.5, 0, 0): 56 mₑ along b, 60 at 4° from c and 75 at 4° from the normal to the bc plane, with a harmonic mean of 63. Their density-of-states mass, that of one band with both spins which would hold as many carriers as all their valleys do, is 14.6 mₑ. At the edge's own wavevector, the next band of its spin lies 0.04 eV higher. Among the states within 0.1 eV of the edge, that vertical distance falls to zero. The other spin's edge lies about 0.11 eV higher.", "Holes, whose edge lies at the zone-boundary point k = (0.5, 0, 0): 230 mₑ at 20° from the normal to the bc plane, 460 along b and 680 at 20° from c, with a harmonic mean of 380. Their density-of-states mass, that of one band with both spins which would hold as many carriers as all their valleys do, is 27.6 mₑ. At the edge's own wavevector, the next band of its spin lies 0.01 eV lower. Among the states within 0.1 eV of the edge, that vertical distance falls to zero. The other spin's edge lies about 2.55 eV lower.", "HSE06 puts the conduction bottom at Γ, so the electrons' masses may differ from these.", "HSE06 puts the valence top at Γ, so the holes' masses may differ from these.", "The interpolation failed our checks on a uniform k-mesh of 72 points, so these masses are from one of 200, with any finer points near the band edges.", "The remaining notes are on the crystal's structure and ground state.", "The magnetic order is undecided, since the lowest states are too close to rank with confidence. The spins lie 7.8 Å or more apart and hardly couple, so they would be paramagnetic at all but the lowest temperatures."], "on_the_method": {"known_error": "We have no test on magnets or on bands as narrow as its electrons' and holes', whose masses depend strongly on the functional and the U, and whose real carriers often hop as small polarons."}}, "run_times": {"this_property": ["r²SCAN+U single point with band energies, 11 runs (20 atoms, 72 k-points, spin-polarised): from 39 s (bands at 25 k-points) to 11 min (bands at 377 k-points) on 16 vCPUs, summing to 60 min.", "BoltzTraP2, band interpolation and Boltzmann transport (20 atoms, 20 bands, 207 irreducible k-points): 6 s on 4 vCPUs (Intel Xeon).", "BoltzTraP2, band interpolation and Boltzmann transport (20 atoms, 20 bands, 880 irreducible k-points): 40 s on 32 vCPUs (AMD EPYC).", "Together these used 16 vCPU-hours."]}}